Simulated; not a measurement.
{"formula": "Pd5Sn7", "space_group": "I4mm", "property": "electric field gradients and quadrupole couplings", "method": {"name": "r²SCAN", "program": "our DFT code", "known_error": "In our tests on 74 crystals, 83 quadrupole couplings of various elements lay typically 10% from the measured ones, and within 25% four times in five, though small ones can be far off."}, "notes": ["The gradients are for atoms at rest. Vzz is the tensor's principal value of largest size. A coupling is the size of eQVzz/h, for the isotope's tabulated quadrupole moment Q (Stone, IAEA, INDC(NDS)-0833, 2021). A site's number counts its element's sites in the structure's order.", "Spin–orbit coupling is left out, which can move the gradients at and beside Sn. In our tests it moved some heavy elements' by next to nothing, and Bi's in Bi₂Se₃ by over half."], "caution": "Some of these results are doubtful; see the notes after them.", "values": {"sites": {"Pd1": {"Vzz_1e21_V_per_m2": -1.33, "asymmetry": 0.0, "Vzz_axis": "along c (towards a neighbouring Sn)", "isotope": "105Pd", "quadrupole_coupling_size_MHz": 21.3, "highest_NQR_line_MHz": 6.39}, "Pd2": {"Vzz_1e21_V_per_m2": -2.7, "asymmetry": 0.75, "Vzz_axis": "at 43° to its shortest bond (to Sn)", "isotope": "105Pd", "quadrupole_coupling_size_MHz": 43.1, "highest_NQR_line_MHz": 11.9}, "Sn1": {"Vzz_1e21_V_per_m2": -20.1, "asymmetry": 0.0}, "Sn2": {"Vzz_1e21_V_per_m2": -7.31, "asymmetry": 0.35}, "Sn3": {"Vzz_1e21_V_per_m2": -16.1, "asymmetry": 0.21}}}, "structure": {"cell": {"a": 8.735, "c": 6.632}, "sites": [["Pd", "2a", 0, 0, 0], ["Pd", "8d", 0.2445, 0, 0.3487], ["Sn", "2a", 0, 0, 0.6127], ["Sn", "4b", 0, 0.5, 0.1058], ["Sn", "8c", 0.2153, 0.2153, 0.0215]], "relaxed_in": "r²SCAN", "starting_structure": "a calculated one from the Alexandria database"}, "ground_state": {"method": "r²SCAN", "program": "our DFT code", "energy_above_hull_meV_per_atom": 47, "magnetic_order": "none"}, "notes_on_the_results": {"notes": ["At Pd1, a coarser mesh of k-points changes the gradient by 9%.", "By Löwdin's projections, Pd1's d orbitals hold 9.34 electrons, and dxy + dx²−y² − (dxz + dyz)/2 − dz² is −0.05, with z along the axis of Vzz; Pd2's d orbitals hold 9.35 electrons, and dxy + dx²−y² − (dxz + dyz)/2 − dz² is −0.04, with z along the axis of Vzz. These counts move charge from anions to cations, so they compare only between sites with like neighbours, and to about 0.03 electron. A positive imbalance makes Vzz more positive, but uneven p orbitals, which aren't counted, often outweigh it.", "The gradient at Pd1 and Pd2 is what is left of large parts that cancel. In our repeats of gradients over 0.3 × 10²¹ V/m² that passed our other checks, our DFT code's and VASP's sizes differed by over a quarter at 3 of 36 sites of Pd and 12 of 55 of Pt.", "At Sn1, Sn2 and Sn3, a coarser mesh of k-points may change the gradient by up to a quarter, or by 0.04 × 10²¹ V/m² where it is small."]}, "run_times": {"this_property": ["Our DFT code, r²SCAN single point with electric field gradients (12 atoms, 720 k-points): 18 s on 16 vCPUs (Intel Xeon).", "Our DFT code, r²SCAN single point with electric field gradients (12 atoms, 320 k-points): 41 s on 4 vCPUs (Intel Xeon).", "Our DFT code, r²SCAN single point (12 atoms, 320 k-points): 80 s on 4 vCPUs (Intel Xeon).", "Together these used 13 vCPU-minutes."]}}